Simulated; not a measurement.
{"formula": "Mg3BiN", "space_group": "C2/m", "property": "electric field gradients and quadrupole couplings", "method": {"name": "r²SCAN", "program": "dft", "known_error": "In our tests on 74 crystals, 83 quadrupole couplings of various elements lay typically 10% from the measured ones, and within 25% four times in five, though small ones can be far off."}, "notes": ["The gradients are for atoms at rest. Vzz is the tensor's principal value of largest size. A coupling is the size of eQVzz/h, for the isotope's tabulated quadrupole moment Q (Stone, IAEA, INDC(NDS)-0833, 2021, and for Bi arXiv:2503.19488). A site's number counts its element's sites in the structure's order. The gradients are calculated with harder PAW data than usual, which can change the gradients at elements other than Bi by about a tenth.", "Spin–orbit coupling is left out, which can move the gradients at and beside Bi. In our tests it moved some heavy elements' by next to nothing, and Bi's in Bi₂Se₃ by over half."], "values": {"sites": {"Mg1": {"Vzz_1e21_V_per_m2": 1.7, "asymmetry": 0.23, "isotope": "25Mg", "quadrupole_coupling_size_MHz": 8.17, "highest_NQR_line_MHz": 2.43}, "Mg2": {"Vzz_1e21_V_per_m2": -0.49, "asymmetry": 0.35, "isotope": "25Mg", "quadrupole_coupling_size_MHz": 2.37, "highest_NQR_line_MHz": 0.695}, "Mg3": {"Vzz_1e21_V_per_m2": 1.58, "asymmetry": 0.16, "isotope": "25Mg", "quadrupole_coupling_size_MHz": 7.6, "highest_NQR_line_MHz": 2.27}, "Bi": {"Vzz_1e21_V_per_m2": -66.7, "asymmetry": 0.59, "Vzz_axis": "towards a neighbouring Mg", "isotope": "209Bi", "quadrupole_coupling_size_MHz": 680, "highest_NQR_line_MHz": 110}, "N1": {"Vzz_1e21_V_per_m2": 2.55, "asymmetry": 0.4, "isotope": "14N", "quadrupole_coupling_size_MHz": 1.26, "highest_NQR_line_MHz": 1.07}, "N2": {"Vzz_1e21_V_per_m2": 2.96, "asymmetry": 0.57, "isotope": "14N", "quadrupole_coupling_size_MHz": 1.46, "highest_NQR_line_MHz": 1.31}}}, "structure": {"cell": {"a": 21.353, "b": 3.319, "c": 5.504, "beta": 95.66}, "sites": [["Mg", "4i", 0.0476, 0, 0.3494], ["Mg", "4i", 0.1922, 0, 0.7421], ["Mg", "4i", 0.4519, 0, 0.1454], ["Bi", "4i", 0.3318, 0, 0.7682], ["N", "2a", 0, 0, 0], ["N", "2d", 0, 0.5, 0.5]], "relaxed_in": "r²SCAN", "starting_structure": "a calculated one from the Alexandria database"}, "ground_state": {"method": "r²SCAN", "program": "dft", "energy_above_hull_meV_per_atom": 129, "magnetic_order": "none"}, "notes_on_the_results": {"notes": ["By Löwdin's projections, Bi's p orbital along the axis of Vzz holds 1.67 electrons, and the two across it 1.34 each on average. These counts move charge from anions to cations, so they compare only between sites with like neighbours, and to about 0.03 electron. In our tests such counts followed large changes of a gradient, but not always those of about 10%.", "At Mg1, Mg2, Mg3, N1 and N2, a coarser mesh of k-points may change the gradient by up to a quarter, or by 0.04 × 10²¹ V/m² where it is small.", "The remaining notes are on the crystal's structure and ground state.", "The crystal lies 129 meV per atom above another structure of this formula, one built by analogy with a form of Mg₃SbN, in space group Pm-3m."]}, "run_times": {"this_property": ["r²SCAN single point with electric field gradients, 2 runs (10 atoms, 800 eV cutoff): 35 s (2,160 k-points) and 63 s (1,120 k-points) on 16 vCPUs.", "r²SCAN single point (10 atoms, 512 k-points): 15 s on 16 vCPUs (Intel Xeon).", "Together these used 30 vCPU-minutes."]}}